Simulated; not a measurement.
{"formula": "CoNiB2", "space_group": "Amm2", "property": "orbital make-up of the electronic states", "method": {"name": "r²SCAN, with Löwdin's projections of the states", "program": "our DFT code", "known_error": "In our tests on 61 crystals, our DFT code and VASP agreed within 0.05 eV on a centre and 1 point on a share nine times in ten, but another choice of orbitals often changes a share by 10 to 60% of itself, and typically moves a centre by 0.1 eV, or by 0.3 for an early metal's d and 0.7 for a metal's p."}, "notes": ["Our DFT code projects the states on free atoms' orbitals, made orthogonal by Löwdin's method, and our own script averages over energy, so counts and shares are approximate.", "A shell's centre is the mean energy of the middle 80% of its filled states, over all its element's atoms, and its marks are the means around their 10% and 90% points. Its count includes its share of the bonds, so a formally empty shell has one too.", "Energies are from the Fermi level, and states are counted down to −12 eV, or −17 for B 2p. A shell may have gaps between its marks, so its centre is a mean and needn't be a level. Weight in a distant band can pull a mark far out, and the centre too.", "Densities of states are of both spins, and are converged to about 5%, except beside narrow peaks and in dips. Those at the Fermi level are averaged over about 0.1 eV, so beside a steep edge they take in its tail.", "The rest of the states lies in shells that aren't named, such as most elements' outer s, or in no orbital, as between the atoms. Most metals' empty p shells aren't projected on, so their neighbours' counts and shares take in part of that weight.", "The remaining notes are on the crystal's structure and ground state.", "r²SCAN puts the magnetic metals Cr, Fe and Co too low in energy beside many of their compounds, so one that has been made can seem unstable, most of all where that element is among its competing phases.", "r²SCAN can give a metal moments that are too large, or that the real one lacks, and can choose the wrong order."], "structure": {"cell": {"a": 2.976, "b": 2.909, "c": 7.207}, "sites": [["Co", "2a", 0, 0, 0], ["Ni", "2b", 0.5, 0, 0.2866], ["B", "2a", 0, 0, 0.7109], ["B", "2b", 0.5, 0, 0.5708]], "relaxed_in": "r²SCAN", "starting_structure": "a calculated one from the Open Quantum Materials Database"}, "values": {"filled_shells": {"Co 3d": {"electrons_per_atom": 7.8, "centre_eV": -2.6, "lower_mark_eV": -5.5, "upper_mark_eV": -0.8}, "Ni 3d": {"electrons_per_atom": 8.7, "centre_eV": -3.1, "lower_mark_eV": -5.6, "upper_mark_eV": -1.4}, "B 2p": {"electrons_per_atom": 2.7, "centre_eV": -5.96, "lower_mark_eV": -10.5, "upper_mark_eV": -2.4}}, "states_at_the_fermi_level_per_eV_per_atom": 0.28, "mean_states_per_eV_per_atom_in_ranges_from_the_fermi_level": {"−1.5 to 0 eV": 0.6, "−0.3 to 0 eV": 0.26, "0 to 0.3 eV": 0.42, "0 to 1.5 eV": 0.36}, "shares_at_the_fermi_level_percent": {"Co 3d": 49, "B 2p": 23, "Ni 3d": 23, "the rest": 5}, "states_at_the_fermi_level_per_eV_per_atom_of_its_element": {"Co 3d": 0.54, "Ni 3d": 0.25, "B 2p": 0.13}}, "ground_state": {"method": "r²SCAN", "program": "our DFT code", "energy_above_hull_meV_per_atom": 18, "magnetic_order": "antiferromagnetic"}, "notes_on_the_results": {"notes": ["Within 1.5 eV of the Fermi level the density of states, per eV and atom and averaged over about 0.1 eV, is highest (0.98) at the lower end of that range. Within 1.5 eV of the Fermi level it is lowest (0.26) at −0.05 eV."]}, "run_times": {"this_property": ["Our DFT code, r²SCAN single point with density of states (8 atoms, 13×13×13 k-mesh, 24×24×24 k-mesh for the density of states, spin-polarised): 87 s on 16 vCPUs (AMD EPYC)."]}}